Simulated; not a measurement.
{"formula": "HgSnS", "space_group": "P2_1/m", "property": "surface energy and work function", "of": {"face": "(1 0 0)", "terminations": ["Hg, with Hg at 0.84 Å beneath it as cut", "Sn, with 2 S at 1.48 Å beneath it as cut"]}, "method": {"name": "r²SCAN+rVV10 on a slab", "program": "dft", "known_error": "In our r²SCAN tests, work functions were 0.2 eV too low on average and up to 0.7 (37 faces of 16 crystals), and five elements' mean surface energies within 21% of measurement; compounds' are untested."}, "notes": ["The surface stress is rough: in our test on one face of a metal, it went from 0.8 to 1.9 N/m with the mesh and the thickness.", "The cut breaks 10.6 Hg–Sn (3.21 to 3.33 Å) and 3.5 Hg–S (3.16 Å) bonds per nm², for the two new faces together.", "The slab's two sides differ, so its energy and stress are their means, and any pair of numbers is in the order of the terminations.", "The slab is bare and stoichiometric. A learned potential (PET-OMat) chose its cut and starting positions, from which r²SCAN+rVV10 relaxed it, with its middle held. A reconstruction may have been missed, and no other thickness was tried.", "The values leave out spin–orbit coupling."], "caution": "Some of these results are doubtful; see the notes after them.", "structure": {"cell": {"a": 6.29, "b": 3.923, "c": 7.184, "beta": 112.18}, "sites": [["Hg", "2e", 0.072, 0.25, 0.3725], ["Sn", "2e", 0.2454, 0.25, 0.005], ["S", "2e", 0.5005, 0.25, 0.7837]], "relaxed_in": "r²SCAN+rVV10", "starting_structure": "a calculated one from the Alexandria database", "slab": {"atoms": 18, "thickness_A": 17.5, "surface_cell": {"a": 3.92, "b": 7.18, "gamma": 90.0}}}, "values": {"mean_surface_energy_J_per_m2": 0.27, "work_function_eV": [3.96, 4.13], "mean_tensile_surface_stress_averaged_over_directions_N_per_m": 0.2, "outer_atoms_move_out_from_slab_middle_A": [{"Hg": -0.31}, {"Sn": -0.04}]}, "ground_state": {"method": "r²SCAN+rVV10", "program": "dft", "energy_above_hull_meV_per_atom": 92, "magnetic_order": "none"}, "notes_on_the_results": {"notes": ["The slab has a gap of 0.11 eV, at whose middle the Fermi level is taken.", "The atoms of so soft a crystal can stay where the learned potential left them, with forces under the limit, so the outer atoms' moves are unsure.", "Another cut of this face gives 0.31 J/m², as the mean of its two sides.", "Another cut of this face gives 0.34 J/m².", "The remaining notes are on the crystal's structure and ground state.", "The ground state's bands, in r²SCAN+rVV10, touch or overlap only slightly, and that functional can close a real gap."]}, "run_times": {"this_property": ["The learned potential PET-OMat, first guess at the structure, which DFT may not use (6 atoms): 6 s on 4 vCPUs (Intel Xeon).", "The learned potential PET-OMat, screening and relaxations of candidate slabs, 3 runs (at most 128 atoms): from 30 s (1 face) to 97 s (12 faces) on 16 vCPUs, summing to 2.7 min.", "r²SCAN+rVV10 relaxation in a fixed cell, 5 runs (cell with vacuum): from 26 s (12 atoms, 60 k-points, 7 steps) to 98 s (36 atoms, 30 k-points, 6 steps) on 16 vCPUs (AMD EPYC), summing to 3.9 min.", "r²SCAN+rVV10 single point, 9 runs: from 15 s (6 atoms, 1,344 k-points) to 97 s (36 atoms, 56 k-points, cell with vacuum) on 16 vCPUs (AMD EPYC), summing to 4.9 min.", "r²SCAN+rVV10 single point with band energies, 5 runs (cell with vacuum): from 20 s (12 atoms, 126 k-points, bands at 26 k-points) to 1.9 min (36 atoms, 56 k-points, bands at 21 k-points) on 16 vCPUs (AMD EPYC), summing to 4.2 min.", "Together these used 4.2 vCPU-hours.", "These runs were for 5 cuts of its faces together."]}}